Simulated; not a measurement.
{"material": "Pm-3m YZn(100) on R32 Ni₃S₂(10-11)", "family": "joints between two conductors", "design": {"substrate": "Ni3S2", "film": "YZn", "fit": 1}, "method": "One abrupt interface between two stoichiometric slabs in vacuum, at 0 K, with the film strained to the substrate. Indices are on the axes of each space group's standard setting. Each crystal was relaxed beforehand in r²SCAN+rVV10 in VASP. The learned potential PET-MAD ranked its faces and endings, and with D3 chose the arrangement, and but for magnetic metals and some other magnets set the film's thinning and inner displacements and each slab's far face, which DFT holds as they are. r²SCAN+rVV10 in our DFT code (PAW, 480 eV, dipole correction) relaxed up to 6 Å on each side of the interface, and the same atoms of each slab alone, for up to three pairs of endings. The values are those of the pair with the highest work of separation less the cost of its two cuts, which is the potential's less what the bare slabs gain in DFT.", "check_against_measurements": {"summary": "The works were compared with published values for 30 pairs. The 6 pairs of solid elements, whose values rest on estimated surface energies, were 0.27 J/m² off (root mean square), but the 24 of a metal on a carbide, nitride or boride, mostly measured as liquid drops and then raised by 28% (the median by which the solid metals' calculated surface energies exceed their liquids' measured surface tensions), were 1.3 J/m² too high on average, and their differences hardly beat predicting none (1.15 against 1.26 J/m²). The work functions of 41 faces, nearly all of elements, were 0.31 eV off, and 0.11 eV too low on average. Works between other compounds, and the distance, are unchecked. About a fifth of the library was added after this comparison: most of its magnets, ordered alloys and semimetals, every crystal of over 24 atoms, and those with Pr, Nd or a noble gas.", "properties": {"work of separation": {"bar": "missed, with an error in a change of 1.18 J/m², against a bar of 0.45 and 1.44 for predicting no change", "least_change_taken_as_resolved": "1.45 J/m²"}, "contact potential": {"bar": "missed, with an error in a change of 0.41 eV, against a bar of 0.30 and 0.82 for predicting no change", "least_change_taken_as_resolved": "0.45 eV"}}}, "warnings": ["Nothing tests how far the two crystals would react in time, or whether this interface could be grown. Other faces, endings or oxygen contents can give very different values."], "caution": "Some of these results are doubtful; see the notes after them.", "substrate": {"formula": "Ni3S2", "space_group": "R32", "lattice_lengths_A": [5.659, 5.659, 7.032], "face": "(10-11)", "cells_in_the_ending": 1, "outer_planes_before_relaxing": "NiS, Ni at 1.0 Å, NiS at 2.0 Å", "on_the_relaxed_bare_face": "each element's outermost atom lies at a depth of 0.0 Å for S and 0.1 Å for Ni", "bare_work_function_eV": 4.69}, "film": {"formula": "YZn", "space_group": "Pm-3m", "lattice_lengths_A": [3.553, 3.553, 3.553], "face": "(100)", "cells_in_the_ending": 1, "outer_planes_before_relaxing": "Y, Zn at 1.8 Å", "on_the_relaxed_bare_face": "each element's outermost atom lies at a depth of 0.0 Å for Y and 1.6 Å for Zn", "note": "The lattice lengths are the unstrained crystal's, and the bare levels the strained film's.", "bare_work_function_eV": 3.13}, "fit": "5 cells of YZn(100) on 4 of Ni₃S₂(10-11), with [012] along [1-10-1], in 64.7 Å² and 100 atoms; the film is strained by +1.7% and +0.7% in the plane and −1.1% along its normal", "values": {"work_of_separation_J_per_m2": 3.12, "shortest_distance_across_A": 2.46, "contact_potential_eV": -1.57}, "standard_errors": {}, "definitions": {"work_of_separation_J_per_m2": "The energy to part the interface into two relaxed slabs, with the film still strained.", "shortest_distance_across_A": "The shortest distance between an atom of the substrate and one of the film.", "contact_potential_eV": "The film's work function less the substrate's, on the bare faces that join."}, "search": ["the learned potential PET-MAD, with D3's dispersion, relaxed 32 placings of 2 pairs of endings, and has a work of separation of 3.22 J/m² for this one", "Ni₃S₂ ends, before relaxing and in one cell of its face, in NiS, Ni at 1.0 Å, NiS at 2.0 Å", "YZn ends, before relaxing and in one cell of its face, in Y, Zn at 1.8 Å"], "other_endings": ["in the same DFT with YZn ending in Zn, Y at 1.8 Å, which ranks 0.95 J/m² behind: contact potential −0.32 eV and work of separation 2.17 J/m², with a bare work function of 4.37 eV for YZn and Zn–S nearest across (its joined cell's furthest atom, of Ni, moved 1.91 Å; less sure, for a rearranged joined cell)"], "bonding": "shortest distance across 2.46 Å (Zn–Ni, the film's atom first); contacts within 1.17 times their covalent radii and 0.7 Å of both atoms' shortest: Zn–Ni 1.5 per nm² at 2.46 Å, Zn–S 1.5 per nm² at 2.59 Å, Y–S 20.1 per nm² at 2.68–3.23 Å, Y–Ni 21.6 per nm² at 2.68–3.28 Å", "structure": {"cell_A": [[8.043, 0.0, 0.0], [0.078, 8.042, 0.0], [0.0, 0.0, 38.4]], "symbols": "Ni S Ni S Ni Ni S Ni S Ni Ni S Ni S Ni Ni S Ni S Ni Ni S Ni S Ni Ni S Ni S Ni Ni S Ni S Ni Ni S Ni S Ni Ni S Ni S Ni Ni S Ni S Ni Ni S Ni S Ni Ni S Ni S Ni Zn Y Zn Y Zn Y Zn Y Zn Y Zn Y Zn Y Zn Y Zn Y Zn Y Zn Y Zn Y Zn Y Zn Y Zn Y Zn Y Zn Y Zn Y Zn Y Zn Y", "substrate_atoms": 60, "positions_from_the_learned_potential_A": [[3.02, 0.22, 7.2], [1.02, 1.05, 7.07], [1.1, 3.07, 8.06], [3.12, 3.1, 9.09], [0.12, 1.11, 9.16], [3.05, 0.04, 11.09], [1.07, 1.04, 11.14], [1.09, 3.03, 12.12], [3.09, 3.07, 13.11], [0.04, 1.05, 13.14], [2.97, 0.02, 15.09], [0.98, 1.04, 15.17], [0.96, 2.97, 16.18], [2.94, 2.97, 17.19], [3.86, 0.99, 17.21], [3.05, 4.24, 7.2], [1.05, 5.07, 7.07], [1.14, 7.09, 8.06], [3.16, 7.12, 9.09], [0.16, 5.13, 9.16], [3.09, 4.07, 11.09], [1.11, 5.06, 11.14], [1.13, 7.05, 12.12], [3.14, 7.07, 13.11], [0.05, 5.06, 13.1], [2.99, 4.04, 15.12], [0.97, 4.93, 15.08], [1.08, 6.98, 16.04], [2.93, 6.93, 17.2], [4.08, 4.97, 17.33], [7.04, 0.22, 7.2], [5.04, 1.05, 7.07], [5.12, 3.07, 8.06], [7.14, 3.1, 9.09], [4.14, 1.11, 9.16], [7.08, 0.04, 11.09], [5.09, 1.04, 11.14], [5.12, 3.03, 12.12], [7.1, 3.02, 13.06], [4.06, 1.06, 13.14], [6.99, 0.06, 15.13], [4.98, 0.99, 15.18], [5.0, 2.94, 16.15], [7.56, 3.36, 18.32], [5.95, 0.29, 18.32], [7.08, 4.24, 7.2], [5.08, 5.07, 7.07], [5.16, 7.09, 8.06], [7.18, 7.12, 9.09], [4.18, 5.13, 9.16], [7.12, 4.07, 11.09], [5.13, 5.06, 11.14], [5.15, 7.05, 12.12], [7.14, 7.08, 13.1], [4.11, 5.07, 13.17], [6.95, 3.97, 15.0], [5.04, 4.97, 15.24], [5.07, 7.01, 16.33], [7.19, 7.04, 17.03], [7.91, 5.01, 16.99], [7.52, 3.56, 31.33], [1.9, 4.36, 29.77], [7.53, 3.56, 27.99], [1.9, 4.36, 26.25], [7.53, 3.55, 24.5], [1.86, 4.42, 22.68], [7.62, 3.3, 21.01], [1.87, 4.63, 19.04], [4.32, 5.16, 31.33], [6.74, 5.97, 29.77], [4.33, 5.17, 27.99], [6.75, 5.97, 26.25], [4.32, 5.16, 24.5], [6.71, 5.98, 22.73], [4.27, 5.05, 21.05], [6.64, 5.84, 19.34], [5.88, 0.34, 31.33], [0.26, 1.14, 29.77], [5.89, 0.34, 27.99], [0.26, 1.14, 26.25], [5.89, 0.34, 24.5], [0.31, 1.12, 22.8], [6.4, 0.54, 20.73], [0.77, 0.9, 18.24], [2.68, 1.95, 31.33], [5.1, 2.75, 29.77], [2.69, 1.95, 27.99], [5.11, 2.75, 26.25], [2.68, 1.95, 24.5], [5.1, 2.68, 22.67], [2.51, 2.02, 20.99], [4.99, 2.76, 19.1], [1.12, 6.77, 31.33], [3.54, 7.57, 29.77], [1.12, 6.77, 27.99], [3.54, 7.58, 26.25], [1.12, 6.77, 24.5], [3.53, 7.56, 22.84], [1.02, 6.96, 20.9], [3.8, 7.6, 19.62]], "relaxed_positions_A": [[3.02, 0.22, 7.2], [1.02, 1.05, 7.07], [1.1, 3.07, 8.06], [3.12, 3.1, 9.09], [0.12, 1.11, 9.16], [3.05, 0.04, 11.09], [1.07, 1.04, 11.14], [1.09, 3.03, 12.12], [3.1, 3.07, 13.12], [0.04, 1.05, 13.14], [2.98, 0.03, 15.1], [0.98, 1.07, 15.18], [1.0, 2.97, 16.18], [2.98, 3.02, 17.21], [3.86, 1.03, 17.23], [3.05, 4.24, 7.2], [1.05, 5.07, 7.07], [1.14, 7.09, 8.06], [3.16, 7.12, 9.09], [0.16, 5.13, 9.16], [3.09, 4.07, 11.09], [1.11, 5.06, 11.14], [1.13, 7.05, 12.12], [3.14, 7.07, 13.12], [0.07, 5.07, 13.11], [3.02, 4.06, 15.11], [0.98, 4.94, 15.11], [1.09, 7.01, 16.08], [2.97, 6.98, 17.15], [4.07, 5.0, 17.31], [7.04, 0.22, 7.2], [5.04, 1.05, 7.07], [5.12, 3.07, 8.06], [7.14, 3.1, 9.09], [4.14, 1.11, 9.16], [7.08, 0.04, 11.09], [5.09, 1.04, 11.14], [5.12, 3.03, 12.12], [7.1, 3.03, 13.09], [4.06, 1.06, 13.14], [7.0, 0.09, 15.15], [5.0, 1.03, 15.16], [5.02, 2.93, 16.17], [7.58, 3.4, 18.42], [5.95, 0.27, 18.32], [7.08, 4.24, 7.2], [5.08, 5.07, 7.07], [5.16, 7.09, 8.06], [7.18, 7.12, 9.09], [4.18, 5.13, 9.16], [7.12, 4.07, 11.09], [5.13, 5.06, 11.14], [5.15, 7.05, 12.12], [7.15, 7.09, 13.12], [4.12, 5.07, 13.17], [6.99, 3.97, 15.06], [5.07, 4.97, 15.24], [5.06, 7.04, 16.29], [7.16, 7.02, 17.01], [7.96, 5.01, 17.05], [7.54, 3.57, 31.34], [1.91, 4.37, 29.79], [7.54, 3.57, 28.01], [1.92, 4.37, 26.27], [7.54, 3.56, 24.51], [1.88, 4.46, 22.72], [7.64, 3.29, 21.01], [1.9, 4.64, 19.09], [4.34, 5.17, 31.34], [6.76, 5.98, 29.79], [4.34, 5.18, 28.01], [6.76, 5.98, 26.27], [4.34, 5.17, 24.51], [6.73, 5.97, 22.76], [4.3, 5.07, 21.1], [6.67, 5.87, 19.38], [5.9, 0.35, 31.34], [0.27, 1.15, 29.79], [5.9, 0.35, 28.01], [0.28, 1.15, 26.27], [5.9, 0.35, 24.51], [0.33, 1.14, 22.82], [6.43, 0.56, 20.71], [0.73, 0.93, 18.22], [2.7, 1.96, 31.34], [5.12, 2.76, 29.79], [2.7, 1.96, 28.01], [5.12, 2.76, 26.27], [2.7, 1.96, 24.51], [5.13, 2.69, 22.72], [2.56, 2.04, 21.05], [5.05, 2.75, 19.15], [1.13, 6.78, 31.34], [3.55, 7.58, 29.79], [1.14, 6.78, 28.01], [3.56, 7.59, 26.27], [1.14, 6.78, 24.51], [3.57, 7.59, 22.86], [1.04, 6.97, 20.92], [3.79, 7.62, 19.62]], "largest_force_eV_per_A": 0.017}, "notes_on_the_results": {"warnings": ["The joined cell has rearranged, moving an atom of Ni in Ni₃S₂ by 2.5 Å, and another search could end elsewhere.", "The crystals have begun to react or mix, and the values include that. These atoms have lost at least half of their shortest bonds to their own crystal, and are bonded to the other: 1 S of Ni₃S₂ (from Ni to Zn) and 1 Ni of Ni₃S₂ (from S to Zn)."]}, "run_times": ["structure search with the learned potential PET-MAD and D3 (100 atoms): 187 s on 16 vCPUs (Intel Xeon).", "r²SCAN+rVV10 relaxation of a slab in our DFT code, 5 runs (40 to 100 atoms): 46 to 587 s each on 16 vCPUs (Intel Xeon).", "r²SCAN+rVV10 single point of a slab in our DFT code, 5 runs (40 to 100 atoms): 38 to 373 s each on 16 vCPUs (Intel Xeon)."]}